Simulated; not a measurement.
{"formula": "Ti2Si", "space_group": "Pnma", "property": "magnetic ordering temperature, exchange couplings and magnons", "method": {"name": "r²SCAN linear response, with a classical Monte Carlo", "program": "The DFT code and UppASD 6.0.2"}, "notes": ["The spins are turned slightly, with all the electrons free to relax, and the energy is mapped on E = −Σ J e·e over pairs of unit vectors, so a positive J favours parallel spins.", "The model leaves out anisotropy, which can hold a collinear order against a small gain.", "The Curie–Weiss temperature is much rougher than an ordering temperature, and can have the wrong sign where couplings compete.", "A coupling's neighbours are the number of such pairs that an atom of its first site has, on average.", "An element's sites are numbered as they come in the structure."], "caution": "Some of these results are doubtful; see the notes after them.", "values": {"neel_temperature_K": null, "mean_field_temperature_K": null, "curie_weiss_temperature_K": 49, "model_keeps_the_order": false, "magnon_bandwidth_meV": null, "mean_spins_with_what_they_induce_μB": {"Ti2": 0.51}, "chief_couplings": [{"pair": "Ti2–Ti2", "distance_Å": 2.75, "neighbours": 2, "spins": "parallel", "J_meV": 7.66}, {"pair": "Ti2–Ti2", "distance_Å": 4.22, "neighbours": 2, "spins": "parallel", "J_meV": 1.18}, {"pair": "Ti2–Ti2", "distance_Å": 4.25, "neighbours": 2, "spins": "parallel", "J_meV": -0.52}, {"pair": "Ti2–Ti2", "distance_Å": 4.42, "neighbours": 2, "spins": "opposed", "J_meV": -1.93}, {"pair": "Ti2–Ti2", "distance_Å": 5.32, "neighbours": 2, "spins": "opposed", "J_meV": -0.82}, {"pair": "Ti2–Ti2", "distance_Å": 5.32, "neighbours": 2, "spins": "parallel", "J_meV": 0.81}, {"pair": "Ti2–Ti2", "distance_Å": 6.79, "neighbours": 4, "spins": "parallel", "J_meV": 0.68}, {"pair": "Ti2–Ti2", "distance_Å": 6.79, "neighbours": 4, "spins": "opposed", "J_meV": 0.45}, {"pair": "Ti2–Ti2", "distance_Å": 7.33, "neighbours": 2, "spins": "parallel", "J_meV": -1.26}, {"pair": "Ti2–Ti2", "distance_Å": 7.33, "neighbours": 2, "spins": "parallel", "J_meV": -0.29}]}, "structure": {"cell": {"a": 5.326, "b": 4.223, "c": 8.122}, "sites": [["Ti", "4c", 0.0982, 0.25, 0.1901], ["Ti", "4c", 0.1569, 0.25, 0.5331], ["Si", "4c", 0.1913, 0.25, 0.8575]], "relaxed_in": "r²SCAN", "starting_structure": "a calculated one from the Open Quantum Materials Database"}, "ground_state": {"method": "r²SCAN", "program": "dft", "energy_above_hull_meV_per_atom": 74, "magnetic_order": "antiferromagnetic", "kind_of_order_is_decided_in_this_method": false}, "notes_on_the_results": {"notes": ["In this calculation it is a metal. The moment on Ti1 (0.22 μB) counts as induced, and not as a spin. Induced moments are by Hirshfeld's partitioning.", "All of one atom's couplings add up to: Ti2 +18.9 meV. In such a sum each counts as positive where it favours this order. The model fades them out between 12 and 24 Å, and each sum is of the faded ones, though the chief couplings are given whole. Couplings that aren't listed change these sums markedly. In the model, parallel spins lie 3.0 meV per spin above this order, with the structure held.", "Cooled in UppASD, the model ends in a spiral or canted state, 2.1 meV per spin below this order. That gain is 18.0% of the cooled state's energy. In that state the Ti2–Ti2 pairs at 2.75 Å that are parallel in this order have a mean cosine of +0.76, and the Ti2–Ti2 pairs at 6.79 Å that are opposed in this order have a mean cosine of +0.64.", "In a classical Monte Carlo (UppASD) the cooled state orders at 54 K, against 89 K in mean field. Since that state isn't the collinear order that was calculated, neither of its temperatures is given as a value. Couplings from small turns may not hold so far from the calculated order, so they suggest only that turning some spins would lower it. Moments this small change their size as they turn, which the model leaves out, so the temperatures may be wrong by a factor of two or more.", "The response is on a k-mesh of 500 points, with a smearing of 0.1 eV.", "A metal's distant couplings converge slowly. In our test on 142 metals of up to 16 atoms, by the force theorem, a k-mesh 1.5 times as fine, with the couplings faded out by 36 Å, changed the mean-field temperature by a median 1%. It changed those stiffnesses and magnon speeds that we would give as values by a median 3%, and one in ten by over 14%, and it reversed the order's stability against small turns in 9 of the metals.", "The remaining notes are on the crystal's structure and ground state.", "The crystal lies 74 meV per atom above another structure of this formula, one built by analogy with a form of Hf₂Si, in space group I4/mcm.", "The magnetic order is undecided, since the lowest states are too close to rank with confidence. DFT often gives a metal weak moments that the real one lacks, so this one's may not be real."]}, "run_times": {"this_property": ["r²SCAN single point (12 atoms, 80 k-points, spin-polarised, light settings): 15 s on 4 vCPUs (AMD EPYC).", "r²SCAN single point with exchange couplings (12 atoms, 500 k-points, spin-polarised): 14 min on 16 vCPUs (Intel Xeon).", "UppASD, classical Heisenberg Monte Carlo temperature scan with the model's ground state (4 spins and 2,520 couplings per cell, supercells of some thousands of spins): 5.7 min on 4 vCPUs (AMD EPYC).", "Together these used 4.1 vCPU-hours."]}}